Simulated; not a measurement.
{"material": "Pm-3n Cr₃Si(110) on Fd-3m SrPd₂(110)", "family": "joints between two conductors", "design": {"substrate": "SrPd2", "film": "Cr3Si", "fit": 1}, "method": "One abrupt interface between two stoichiometric slabs in vacuum, at 0 K, with the film strained to the substrate. Indices are on the axes of each space group's standard setting. Each crystal was relaxed beforehand in r²SCAN+rVV10 in VASP. The learned potential PET-MAD ranked its faces and endings, and with D3 chose the arrangement, and but for magnetic metals and some other magnets set the film's thinning and inner displacements and each slab's far face, which DFT holds as they are. r²SCAN+rVV10 in our DFT code (PAW, 480 eV, dipole correction) relaxed up to 6 Å on each side of the interface, and the same atoms of each slab alone, for up to three pairs of endings. The values are those of the pair with the highest work of separation less the cost of its two cuts, which is the potential's less what the bare slabs gain in DFT.", "check_against_measurements": {"summary": "The works were compared with published values for 30 pairs. The 6 pairs of solid elements, whose values rest on estimated surface energies, were 0.27 J/m² off (root mean square), but the 24 of a metal on a carbide, nitride or boride, mostly measured as liquid drops and then raised by 28% (the median by which the solid metals' calculated surface energies exceed their liquids' measured surface tensions), were 1.3 J/m² too high on average, and their differences hardly beat predicting none (1.15 against 1.26 J/m²). The work functions of 41 faces, nearly all of elements, were 0.31 eV off, and 0.11 eV too low on average. Works between other compounds, and the distance, are unchecked. About a fifth of the library was added after this comparison: most of its magnets, ordered alloys and semimetals, every crystal of over 24 atoms, and those with Pr, Nd or a noble gas.", "properties": {"work of separation": {"bar": "missed, with an error in a change of 1.18 J/m², against a bar of 0.45 and 1.44 for predicting no change", "least_change_taken_as_resolved": "1.45 J/m²"}, "contact potential": {"bar": "missed, with an error in a change of 0.41 eV, against a bar of 0.30 and 0.82 for predicting no change", "least_change_taken_as_resolved": "0.45 eV"}}}, "warnings": ["Nothing tests how far the two crystals would react in time, or whether this interface could be grown. Other faces, endings or oxygen contents can give very different values."], "caution": "Some of these results are doubtful; see the notes after them.", "substrate": {"formula": "SrPd2", "space_group": "Fd-3m", "lattice_lengths_A": [7.834, 7.834, 7.834], "face": "(110)", "cells_in_the_ending": 1, "outer_planes_before_relaxing": "Pd₂, Sr₂Pd₂ at 1.4 Å, Pd₂ at 2.8 Å", "on_the_relaxed_bare_face": "each element's outermost atom lies at a depth of 0.0 Å for Pd and 0.9 Å for Sr", "bare_work_function_eV": 3.84}, "film": {"formula": "Cr3Si", "space_group": "Pm-3n", "lattice_lengths_A": [4.466, 4.466, 4.466], "face": "(110)", "cells_in_the_ending": 1, "outer_planes_before_relaxing": "Cr₂, Cr₂ at 0.8 Å, Cr₂ at 1.6 Å, Si₂ at 2.4 Å", "on_the_relaxed_bare_face": "each element's outermost atom lies at a depth of 0.0 Å for Cr and 2.3 Å for Si", "note": "The lattice lengths are the unstrained crystal's, and the bare levels the strained film's.", "bare_work_function_eV": 4.22}, "fit": "3 cells of Cr₃Si(110) on 2 of SrPd₂(110), with [1-11] along [001], in 86.8 Å² and 156 atoms; the film is strained by +1.3% and +1.3% in the plane and −0.5% along its normal", "values": {"work_of_separation_J_per_m2": 3.46, "shortest_distance_across_A": 2.5, "contact_potential_eV": 0.38}, "standard_errors": {}, "definitions": {"work_of_separation_J_per_m2": "The energy to part the interface into two relaxed slabs, with the film still strained.", "shortest_distance_across_A": "The shortest distance between an atom of the substrate and one of the film.", "contact_potential_eV": "The film's work function less the substrate's, on the bare faces that join."}, "search": ["the learned potential PET-MAD, with D3's dispersion, relaxed 80 placings of 9 pairs of endings, and has a work of separation of 3.48 J/m² for this one", "SrPd₂ ends, before relaxing and in one cell of its face, in Pd₂, Sr₂Pd₂ at 1.4 Å, Pd₂ at 2.8 Å", "Cr₃Si ends, before relaxing and in one cell of its face, in Cr₂, Cr₂ at 0.8 Å, Cr₂ at 1.6 Å, Si₂ at 2.4 Å"], "other_endings": ["in the same DFT with Cr₃Si ending in Si₂, Cr₂ at 0.8 Å, Cr₂ at 1.6 Å, Cr₂ at 2.4 Å, which ranks 0.54 J/m² behind: contact potential +0.87 eV and work of separation 2.99 J/m², with a bare work function of 4.71 eV for Cr₃Si and Si–Pd nearest across (its joined cell's furthest atom, of Pd, moved 0.64 Å)", "in the same DFT with Cr₃Si ending in Si, Cr₂ at 0.8 Å, Cr₂ at 1.6 Å, Cr₂ at 2.4 Å (the cut goes through a plane of Si₂, and leaves it partly filled, with Si), which ranks 0.56 J/m² behind: contact potential +0.94 eV and work of separation 2.90 J/m², with a bare work function of 4.77 eV for Cr₃Si and Si–Pd nearest across (its joined cell's furthest atom, of Pd, moved 1.00 Å)"], "bonding": "shortest distance across 2.50 Å (Cr–Pd, the film's atom first); contacts within 1.17 times their covalent radii and 0.7 Å of both atoms' shortest: Cr–Pd 34.6 per nm² at 2.50–3.19 Å, Cr–Sr 2.3 per nm² at 3.04–3.27 Å", "structure": {"cell_A": [[0.0, 7.834, 0.0], [-11.078, 0.0, 0.0], [0.0, 0.0, 38.4]], "symbols": "Sr Sr Pd Pd Pd Pd Sr Sr Pd Pd Pd Pd Sr Sr Pd Pd Pd Pd Sr Sr Pd Pd Pd Pd Sr Sr Pd Pd Pd Pd Sr Sr Pd Pd Pd Pd Sr Sr Pd Pd Pd Pd Sr Sr Pd Pd Pd Pd Sr Sr Pd Pd Pd Pd Sr Sr Pd Pd Pd Pd Si Si Cr Cr Cr Cr Cr Cr Si Si Cr Cr Cr Cr Cr Cr Si Si Cr Cr Cr Cr Cr Cr Si Si Cr Cr Cr Cr Cr Cr Si Si Cr Cr Cr Cr Cr Cr Si Si Cr Cr Cr Cr Cr Cr Si Si Cr Cr Cr Cr Cr Cr Si Si Cr Cr Cr Cr Cr Cr Si Si Cr Cr Cr Cr Cr Cr Si Si Cr Cr Cr Cr Cr Cr Si Si Cr Cr Cr Cr Cr Cr Si Si Cr Cr Cr Cr Cr Cr", "substrate_atoms": 60, "positions_from_the_learned_potential_A": [[-5.53, 2.27, 6.59], [-2.76, 7.55, 6.61], [-1.38, 4.9, 7.0], [-4.15, 4.9, 7.0], [-2.76, 2.82, 8.02], [-11.07, 6.98, 8.02], [-2.77, 5.88, 9.57], [-11.08, 3.91, 9.57], [-4.15, 0.98, 9.44], [-1.38, 0.98, 9.44], [-5.54, 6.89, 10.87], [-2.77, 2.9, 10.87], [-0.0, 1.96, 12.25], [-2.77, 0.0, 12.25], [-1.38, 4.9, 12.25], [-4.15, 4.9, 12.25], [-2.77, 2.94, 13.63], [-5.54, 6.85, 13.63], [-2.73, 5.88, 15.02], [-5.55, 4.0, 14.93], [-4.08, 0.91, 14.91], [-1.36, 0.98, 15.06], [-5.52, 6.72, 16.27], [-2.74, 2.96, 16.38], [-5.3, 1.95, 17.3], [-2.75, 7.45, 17.98], [-1.46, 4.87, 17.88], [-4.3, 4.83, 17.96], [-2.91, 2.81, 19.17], [-5.7, 7.01, 18.84], [-11.07, 2.27, 6.59], [-8.3, 7.55, 6.61], [-6.92, 4.9, 7.0], [-9.69, 4.9, 7.0], [-8.3, 2.82, 8.02], [-5.53, 6.98, 8.02], [-8.31, 5.88, 9.57], [-5.54, 3.91, 9.57], [-9.69, 0.98, 9.44], [-6.92, 0.98, 9.44], [-11.08, 6.89, 10.87], [-8.31, 2.9, 10.87], [-5.54, 1.96, 12.25], [-8.31, 0.0, 12.25], [-6.92, 4.9, 12.25], [-9.69, 4.9, 12.25], [-8.31, 2.94, 13.63], [0.0, 6.85, 13.63], [-8.37, 5.78, 15.02], [-0.02, 3.91, 14.99], [-9.7, 1.02, 15.04], [-6.93, 0.98, 14.95], [-0.01, 6.85, 16.44], [-8.25, 3.03, 16.58], [-11.04, 2.29, 17.84], [-8.27, 7.79, 17.54], [-7.06, 4.63, 18.57], [-9.8, 5.08, 18.17], [-7.1, 1.82, 19.35], [-10.72, 7.6, 19.15], [-3.08, 6.69, 31.81], [-3.05, 2.81, 31.81], [-1.66, 4.78, 31.14], [-0.78, 2.1, 31.14], [-3.07, 0.84, 30.32], [-4.91, 2.14, 30.32], [-2.58, 3.5, 29.56], [-10.96, 3.4, 29.56], [-1.22, 1.49, 28.78], [-4.92, 0.18, 28.78], [-3.54, 2.13, 28.0], [-2.6, 7.37, 28.0], [-1.23, 3.44, 27.21], [-3.07, 4.75, 27.21], [-4.46, 0.83, 26.43], [-1.69, 0.83, 26.43], [-3.07, 6.71, 25.65], [-3.07, 2.79, 25.65], [-1.69, 4.74, 24.87], [-0.76, 2.15, 24.89], [-3.08, 0.83, 24.09], [-4.92, 2.14, 24.08], [-2.6, 3.48, 23.31], [-10.92, 3.43, 23.32], [-1.23, 1.49, 22.61], [-4.91, 0.18, 22.54], [-3.55, 2.14, 21.68], [-2.56, 7.41, 21.59], [-1.19, 3.46, 21.06], [-3.09, 4.79, 20.99], [-4.62, 0.97, 20.31], [-1.61, 0.95, 20.37], [-6.77, 1.46, 31.81], [-6.75, 5.42, 31.81], [-5.35, 7.39, 31.14], [-4.48, 4.72, 31.14], [-6.77, 3.45, 30.32], [-8.61, 4.75, 30.32], [-6.27, 6.11, 29.56], [-3.57, 6.01, 29.56], [-4.92, 4.1, 28.78], [-8.61, 2.79, 28.78], [-7.23, 4.74, 28.0], [-6.3, 2.15, 28.0], [-4.92, 6.06, 27.21], [-6.76, 7.36, 27.21], [-8.15, 3.44, 26.43], [-5.38, 3.44, 26.43], [-6.76, 1.49, 25.65], [-6.76, 5.4, 25.65], [-5.39, 7.36, 24.87], [-4.45, 4.76, 24.86], [-6.77, 3.45, 24.08], [-8.61, 4.73, 24.09], [-6.31, 6.05, 23.27], [-3.54, 6.05, 23.29], [-4.92, 4.1, 22.55], [-8.59, 2.81, 22.5], [-7.22, 4.72, 21.54], [-6.22, 2.19, 21.7], [-4.87, 6.06, 21.02], [-6.84, 7.39, 21.05], [-8.82, 3.45, 20.13], [-5.24, 3.75, 20.2], [-10.47, 4.08, 31.81], [-10.44, 0.2, 31.81], [-9.05, 2.17, 31.14], [-8.17, 7.33, 31.14], [-10.46, 6.06, 30.32], [-1.22, 7.36, 30.32], [-9.96, 0.88, 29.56], [-7.26, 0.78, 29.56], [-8.61, 6.71, 28.78], [-1.23, 5.4, 28.78], [-10.93, 7.35, 28.0], [-9.99, 4.76, 28.0], [-8.61, 0.83, 27.21], [-10.46, 2.14, 27.21], [-0.76, 6.06, 26.43], [-9.08, 6.05, 26.43], [-10.46, 4.1, 25.65], [-10.46, 0.18, 25.65], [-9.07, 2.13, 24.87], [-8.14, 7.37, 24.88], [-10.46, 6.04, 24.1], [-1.23, 7.35, 24.09], [-10.0, 0.81, 23.3], [-7.23, 0.84, 23.29], [-8.62, 6.66, 22.59], [-1.23, 5.43, 22.55], [-10.93, 7.32, 21.71], [-9.99, 4.79, 21.64], [-8.72, 0.75, 21.05], [-10.47, 2.11, 21.07], [-0.65, 5.51, 20.21], [-8.76, 6.11, 20.25]], "relaxed_positions_A": [[-5.53, 2.27, 6.59], [-2.76, 7.55, 6.61], [-1.38, 4.9, 7.0], [-4.15, 4.9, 7.0], [-2.76, 2.82, 8.02], [-11.07, 6.98, 8.02], [-2.77, 5.88, 9.57], [-11.08, 3.91, 9.57], [-4.15, 0.98, 9.44], [-1.38, 0.98, 9.44], [-5.54, 6.89, 10.87], [-2.77, 2.9, 10.87], [0.0, 1.96, 12.25], [-2.77, 0.0, 12.25], [-1.38, 4.9, 12.25], [-4.15, 4.9, 12.25], [-2.77, 2.94, 13.63], [-5.54, 6.85, 13.63], [-2.74, 5.86, 15.01], [-5.54, 3.98, 14.96], [-4.09, 0.92, 14.94], [-1.35, 0.99, 15.05], [-5.54, 6.74, 16.29], [-2.72, 2.96, 16.39], [-5.29, 1.96, 17.37], [-2.76, 7.51, 17.91], [-1.47, 4.9, 17.91], [-4.3, 4.83, 17.94], [-2.91, 2.89, 19.21], [-5.71, 6.95, 18.91], [-11.07, 2.27, 6.59], [-8.3, 7.55, 6.61], [-6.92, 4.9, 7.0], [-9.69, 4.9, 7.0], [-8.3, 2.82, 8.02], [-5.53, 6.98, 8.02], [-8.31, 5.88, 9.57], [-5.54, 3.91, 9.57], [-9.69, 0.98, 9.44], [-6.92, 0.98, 9.44], [-11.08, 6.89, 10.87], [-8.31, 2.9, 10.87], [-5.54, 1.96, 12.25], [-8.31, 0.0, 12.25], [-6.92, 4.9, 12.25], [-9.69, 4.9, 12.25], [-8.31, 2.94, 13.63], [0.0, 6.85, 13.63], [-8.34, 5.81, 15.03], [-0.0, 3.91, 15.02], [-9.69, 1.02, 15.06], [-6.93, 0.98, 14.98], [-0.02, 6.85, 16.41], [-8.24, 3.01, 16.54], [-11.03, 2.31, 17.94], [-8.31, 7.75, 17.64], [-7.07, 4.61, 18.55], [-9.79, 5.06, 18.14], [-7.06, 1.76, 19.4], [-10.86, 7.51, 19.15], [-3.13, 6.68, 31.9], [-3.1, 2.8, 31.91], [-1.71, 4.77, 31.24], [-0.83, 2.1, 31.24], [-3.12, 0.83, 30.42], [-4.96, 2.13, 30.42], [-2.62, 3.49, 29.66], [-11.01, 3.39, 29.66], [-1.27, 1.48, 28.87], [-4.97, 0.17, 28.87], [-3.59, 2.12, 28.1], [-2.65, 7.36, 28.1], [-1.28, 3.44, 27.3], [-3.12, 4.74, 27.3], [-4.5, 0.83, 26.53], [-1.74, 0.82, 26.53], [-3.12, 6.7, 25.75], [-3.12, 2.78, 25.75], [-1.75, 4.73, 24.95], [-0.79, 2.14, 24.98], [-3.14, 0.83, 24.18], [-4.96, 2.14, 24.18], [-2.67, 3.45, 23.39], [-10.96, 3.43, 23.42], [-1.29, 1.45, 22.7], [-4.97, 0.18, 22.63], [-3.61, 2.13, 21.74], [-2.62, 7.4, 21.67], [-1.22, 3.41, 21.19], [-3.15, 4.77, 21.1], [-4.55, 0.84, 20.39], [-1.66, 0.99, 20.42], [-6.82, 1.46, 31.9], [-6.79, 5.41, 31.91], [-5.4, 7.38, 31.24], [-4.53, 4.71, 31.24], [-6.81, 3.44, 30.42], [-8.65, 4.74, 30.42], [-6.32, 6.1, 29.66], [-3.62, 6.0, 29.66], [-4.97, 4.09, 28.87], [-8.66, 2.78, 28.87], [-7.28, 4.73, 28.1], [-6.35, 2.14, 28.1], [-4.97, 6.05, 27.3], [-6.81, 7.35, 27.3], [-8.2, 3.44, 26.53], [-5.43, 3.43, 26.53], [-6.81, 1.48, 25.75], [-6.81, 5.39, 25.75], [-5.45, 7.34, 24.95], [-4.5, 4.76, 24.95], [-6.82, 3.44, 24.16], [-8.65, 4.73, 24.17], [-6.36, 6.04, 23.35], [-3.57, 6.07, 23.39], [-4.98, 4.1, 22.63], [-8.64, 2.78, 22.6], [-7.3, 4.7, 21.61], [-6.28, 2.2, 21.75], [-4.9, 6.05, 21.12], [-6.88, 7.41, 21.13], [-8.68, 3.5, 20.23], [-5.29, 3.75, 20.25], [-10.52, 4.07, 31.9], [-10.49, 0.19, 31.91], [-9.1, 2.16, 31.24], [-8.22, 7.32, 31.24], [-10.51, 6.05, 30.42], [-1.27, 7.35, 30.42], [-10.01, 0.88, 29.66], [-7.31, 0.78, 29.66], [-8.66, 6.7, 28.87], [-1.28, 5.39, 28.87], [-10.98, 7.34, 28.1], [-10.04, 4.75, 28.1], [-8.66, 0.82, 27.3], [-10.51, 2.13, 27.3], [-0.81, 6.05, 26.53], [-9.12, 6.05, 26.53], [-10.51, 4.09, 25.75], [-10.51, 0.17, 25.75], [-9.12, 2.12, 24.95], [-8.2, 7.37, 24.96], [-10.51, 6.04, 24.18], [-1.28, 7.34, 24.2], [-10.06, 0.79, 23.37], [-7.26, 0.86, 23.38], [-8.66, 6.68, 22.64], [-1.29, 5.43, 22.62], [-10.99, 7.29, 21.74], [-10.02, 4.78, 21.76], [-8.74, 0.75, 21.1], [-10.54, 2.12, 21.18], [-0.69, 5.44, 20.25], [-8.97, 5.98, 20.31]], "largest_force_eV_per_A": 0.06}, "notes_on_the_results": {"warnings": ["The joined cell has rearranged, moving an atom of Pd in SrPd₂ by 1.7 Å, and another search could end elsewhere."]}, "run_times": ["structure search with the learned potential PET-MAD and D3 (156 atoms): 581 s on 16 vCPUs (AMD EPYC).", "r²SCAN+rVV10 relaxation of a slab in our DFT code, 8 runs (60 to 156 atoms): 77 to 880 s each on 16 vCPUs (AMD EPYC, Intel Xeon).", "r²SCAN+rVV10 single point of a slab in our DFT code, 7 runs (60 to 156 atoms): 50 to 589 s each on 16 vCPUs (AMD EPYC, Intel Xeon)."]}